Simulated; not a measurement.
{"formula": "YHf2Ir3", "space_group": "P4/mmm", "property": "Bader charges", "method": {"name": "r²SCAN, with Bader's analysis of the density", "program": "our DFT code", "known_error": "In our tests on over 100 crystals, our DFT code's and VASP's mean charges of an element differed by 0.01 e in the median, and by about 0.3 e at most, in perchlorates, where our DFT code's match a calculation with all the electrons."}, "notes": ["Sites are numbered by element in the order of the structure's list, and are given only where an element's atoms differ by 0.05 e or more.", "A Bader charge is not an oxidation state: in a salt it's usually smaller, and in an alloy it also counts how the atoms share the space.", "Our own script averages the atoms' charges, and gives any maximum of the density on a bond between two like atoms of a non-metal or metalloid to those atoms.", "Electrons between the atoms, as in an electride, count as an atom's unless the density has a maximum there.", "The values leave out spin–orbit coupling."], "structure": {"cell": {"a": 3.204, "c": 10.724}, "sites": [["Y", "1a", 0, 0, 0], ["Hf", "2g", 0, 0, 0.3396], ["Ir", "1d", 0.5, 0.5, 0.5], ["Ir", "2h", 0.5, 0.5, 0.1965]], "relaxed_in": "r²SCAN", "starting_structure": "a calculated one from the Alexandria database"}, "values": {"mean_charges_e": {"Y": 1.66, "Hf": 1.81, "Ir": -1.76}, "charges_of_unlike_sites_e": {"Ir1": -1.7, "Ir2": -1.79}, "mean_basin_volumes_Å3": {"Y": 14.6, "Hf": 11.9, "Ir": 23.9}}, "ground_state": {"method": "r²SCAN", "program": "our DFT code", "energy_above_hull_meV_per_atom": 16, "magnetic_order": "none"}, "run_times": {"this_property": ["Our DFT code, r²SCAN single point with Bader charges (6 atoms, 768 k-points): 16 s on 4 vCPUs (AMD EPYC)."]}}